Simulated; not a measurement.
{"formula": "Ca3Al2Ge4", "space_group": "C2/m", "property": "optical response and colour of a metal", "method": {"name": "r²SCAN", "program": "dft", "known_error": "In our tests on 21 metals, its reflectance near 633 nm missed the measured one by 4 percentage points in the median, but by 19 to 28 in copper, TiN and AuAl₂, and in an earlier test by 38 in VN."}, "notes": ["The spectrum is that of independent particles, without local fields or spin–orbit coupling. The free electrons' damping isn't calculated, but taken as 0.1 eV. The transitions between bands are smeared by 0.1 eV, and their lifetimes, which would smooth peaks and dips, are left out.", "A reflectance is a flat surface's at normal incidence, and the colour is that of its mirror reflection in daylight. They and ε are means over polarisations. The film is free-standing and has that mean ε, and the sunlight is AM1.5G. The sphere is far smaller than the wavelength, and a value for a range is a mean over photon energy.", "The lowest plasmon is taken as the first energy at which ε₁ rises through zero with an ε₂ under 2, or under 5 if that zero is sharp. The strongest peak of energy loss can lie far higher. Over 8 eV ε₁ often grazes zero, so the plasmon can be many eV wide, and another zero could have counted. Its energy hasn't been tested against measurement."], "values": {"unscreened_plasma_energy_of_free_electrons_eV": 3.2, "least_unscreened_plasma_energy_over_polarisations_eV": 2.34, "polarisation_of_plasmon_and_onset": "in the direction in which the crystal conducts best", "lowest_plasmon_eV": 13.93, "interband_onset_eV": null, "reflectance_percent": {"450 nm": 45, "550 nm": 40, "633 nm": 42, "650 nm": 41}, "permittivity_at_633_nm": {"ε1": 11, "ε2": 14}, "interband_ε2": {"0.5 eV": 23, "0.75 eV": 12, "1 eV": 7.4, "1.25 eV": 4.7, "1.5 eV": 5.5, "2 eV": 14, "3 eV": 15, "5 eV": 8.0}, "colour_CIELAB": {"L*": 70, "a*": 3, "b*": -4, "C*": 5}, "sunlight_absorbed_by_an_opaque_piece_percent": 57, "daylight_through_a_10_nm_film_percent": 31, "width_of_hyperbolic_range_eV": 0.0, "absorption_of_a_small_sphere_in_water_um2_per_um3": {"400 to 700 nm": 11, "700 to 1350 nm": 7.2}, "mean_interband_ε2_from_800_to_2500_nm": 9.1}, "structure": {"cell": {"a": 15.934, "b": 4.064, "c": 7.01, "beta": 112.8}, "sites": [["Ca", "2a", 0, 0, 0], ["Ca", "4i", 0.1421, 0, 0.5656], ["Al", "4i", 0.3244, 0, 0.0372], ["Ge", "4i", 0.2045, 0, 0.2023], ["Ge", "4i", 0.4901, 0, 0.3202]], "relaxed_in": "r²SCAN", "starting_structure": "a calculated one from the Alexandria database"}, "ground_state": {"method": "r²SCAN", "program": "dft", "energy_above_hull_meV_per_atom": 63, "magnetic_order": "none"}, "notes_on_the_results": {"notes": ["The free electrons' plasma energy is 3.20 eV (4.1 along b, 2.9 nearly perpendicular to the bc plane and 2.3 at 5° from c). The plasmon is given for light polarised in the direction in which the crystal conducts best. That polarisation's ε₁ first rises through zero at 1.35 eV, but with an ε₂ of 4.9 that is too damped to count as a plasmon. With such a loss a zero counts only if its width is under a fifth of its energy, and this one's width is 0.36 eV. The lowest zero that is sharp, or has little loss, is the plasmon at 13.93 eV.", "Up to 8 eV, the mean ε₂ of the transitions between bands has a local peak of 16 at 2.8 eV. For light polarised in the direction in which the crystal conducts best, the ε₂ of the transitions between bands is already over 1 at 0.3 eV, the lowest energy that is looked at, so no onset is given. A clear window, in which it stays under 1 just above the plasmon, is looked for only where the plasmon lies under 5 eV.", "At 633 nm, by axis, ε is 8.2 + 9.4i along b, 8.8 + 18i at 7° from c and 16 + 14i nearly perpendicular to the bc plane. Depending on the polarisation, the reflectance runs from 35 to 47%, a contrast of 11 points by the unrounded values.", "Between 0.5 and 5 eV, a small sphere of it in water absorbs with its most prominent peak at 1.25 eV, where its cross-section for each volume is 10 μm² per μm³ and ε is −2.9 + 5.6i for the polarisation that absorbs most. By 5 eV that cross-section has risen further, to 68. The sphere's plasmon needs ε₁ near −3.5 and a small ε₂.", "From 0.76 eV to 1.35 eV, ε₁ is negative for one polarisation and positive for another, and that is the widest of several such stretches. But to count as hyperbolic it has to be larger in size than ε₂ in both, and no such range is 0.05 eV wide. Within that stretch it comes nearest at 1.09 eV, where ε is −7.9 + 8.1i along b and 7.6 + 7.7i perpendicular to the ab plane.", "The remaining notes are on the crystal's structure and ground state.", "Another structure of this formula, one built by analogy with a form of Sr₃Al₂Ge₄, in space group C2/m too but with its atoms arranged differently, lies 35 meV per atom below the crystal."]}, "run_times": {"this_property": ["r²SCAN single point with independent-particle optics (9 atoms, 288 k-points, 144-point k-mesh for the optics, 121 bands, k·p interpolation between the k-points): 93 s on 4 vCPUs (AMD EPYC)."]}}